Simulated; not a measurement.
{"formula": "BaNdZn3GaO7", "space_group": "P6_3mc", "property": "Bader charges", "method": {"name": "r²SCAN, with Bader's analysis of the density", "program": "our DFT code", "known_error": "In our tests on ten compounds of lanthanides with 4f in the core, our DFT code's charge on the lanthanide was 0.03 to 0.08 e higher than VASP's, and no other element's differed by more."}, "notes": ["Sites are numbered by element in the order of the structure's list, and are given only where an element's atoms differ by 0.05 e or more.", "A Bader charge is not an oxidation state: in a salt it's usually smaller, and in an alloy it also counts how the atoms share the space.", "Our own script averages the atoms' charges, and gives any maximum of the density on a bond between two like atoms of a non-metal or metalloid to those atoms.", "The remaining notes are on the crystal's structure and ground state.", "Nd is calculated as trivalent, with its 4f electrons held in the core, so their moment and levels are left out. Its PAW file is pslibrary's, regenerated with an added f projector that was set by agreement with VASP.", "The gap in r²SCAN is usually too narrow, but the 4f levels that are left out, above all Pr's and Tb's, can really lie inside a wide gap, and make the real one narrower still."], "structure": {"cell": {"a": 6.419, "c": 10.514}, "sites": [["Ba", "2b", "1/3", "2/3", 0], ["Nd", "2b", "1/3", "2/3", 0.3438], ["Zn", "6c", 0.1692, 0.8308, 0.6562], ["Ga", "2a", 0, 0, 0.4068], ["O", "2a", 0, 0, 0.2282], ["O", "6c", 0.1549, 0.8451, 0.4673], ["O", "6c", 0.4945, 0.5055, 0.199]], "relaxed_in": "r²SCAN", "starting_structure": "a calculated one from the Open Quantum Materials Database"}, "values": {"mean_charges_e": {"Ba": 1.61, "Nd": 2.23, "Zn": 1.26, "Ga": 1.89, "O": -1.36}, "charges_of_unlike_sites_e": {"O1": -1.31, "O2": -1.38, "O3": -1.35}, "mean_basin_volumes_Å3": {"Ba": 26.1, "Nd": 16.5, "Zn": 10.9, "Ga": 8.8, "O": 14.8}}, "ground_state": {"method": "r²SCAN", "program": "our DFT code", "energy_above_hull_meV_per_atom": 5, "magnetic_order_without_4f_moments": "none"}, "run_times": {"this_property": ["Our DFT code, r²SCAN single point with Bader charges (26 atoms, 144 k-points): 57 s on 4 vCPUs (AMD EPYC)."]}}